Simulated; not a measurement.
{"formula": "Cu3NbSe4", "space_group": "P-43m", "property": "the gap and the moments in a hybrid functional", "method": {"name": "a hybrid functional, starting from the crystal as relaxed in r²SCAN", "program": "dft", "settings": {"hybrid": "r2SCANh"}, "run_in": "r²SCANh", "as_run": ["The DFT code calculated the crystal as relaxed in r²SCAN, with no atom moved, in r²SCANh, which has 10% exact exchange at every range, with the rest of exchange and correlation from r²SCAN."], "in_general": "Bands and any moments are made self-consistent in the hybrid from the ground state's magnetic order, with atoms held and without spin–orbit coupling. The less a crystal screens, the more exact exchange it needs. In our tests against 125 nonmagnetic solids' measured gaps, HSE06 was mostly nearer where PBE0 gave under 5 eV, which averaged 0.5 too wide. PBE0 was nearer above. Beyond 6.5 eV both fell short. The DFT code gives the levels and the moments, and our own scripts find the band edges among them."}, "notes": ["The DFT code calculated the crystal as relaxed in r²SCAN, with no atom moved, in r²SCANh, which has 10% exact exchange at every range, with the rest of exchange and correlation from r²SCAN."], "values": {"band_gap_by_r²SCANh_in_eV": 2.13}, "structure": {"cell": {"a": 5.663}, "sites": [["Cu", "3c", 0, 0.5, 0.5], ["Nb", "1b", 0.5, 0.5, 0.5], ["Se", "4e", 0.2505, 0.2505, 0.2505]], "relaxed_in": "r²SCAN", "starting_structure": "a calculated one from the Materials Project"}, "notes_on_the_results": {"notes": ["Band gap (r²SCANh): 2.13 eV, indirect, from R to X. The least direct gap is 2.62 eV, at X. r²SCAN's own gap is 1.54 eV, and its least direct gap is 1.98 eV."]}, "run_times": {"this_calculation": ["r²SCANh single point with band energies (8 atoms, 54 k-points, bands at 3 k-points): 21 s on 16 vCPUs (AMD EPYC)."]}}